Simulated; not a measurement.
{"material": "amorphous SiO₂/largely crystalline HfO₂ with an oxide layer of 50% B and 50% Sc, at 10.9×10¹⁴ cations/cm²", "family": "thinner and thicker dipole layers between amorphous silica and largely crystalline hafnia", "design": {"dopant": "Sc", "codopant": "B", "share": 50, "cations": 12}, "added_cations_1e14_per_cm2": {"B": 5.44, "Sc": 5.44}, "method": "Learned potentials made this structure. NEP89 quenched the two films, and PET-MAD relaxed them, and then, with every mass set to 25 u, melted the middle of the stack at 5000 K, held it at 3200 K for 4.5 ps, cooled it to 1400 K in 9 ps and then to 100 K, and relaxed it. r²SCAN at 500 eV (PAW, Γ point, dipole correction) then relaxed it for up to 12 steps, towards 0.12 eV/Å. Atoms tagged 0 stayed where the potentials put them, and those tagged 2 moved as one body. The undoped stacks' and crystalline oxides' values were calculated beforehand in the DFT code, with the same PAW files. A threshold shift is the vacuum step of a blank, which is the same stack with a layer of HfO₂, less this stack's. The blank's layer has as many cations as this one. What HSE06 adds to the blank is taken from a blank with eight. No cell was tested for whether bonds still join the silica to the hafnia.", "check_against_measurements": "At this dose the method failed its check. With La, Al and Y, mean shifts from the blank were 0.37 V off, where predicting no shift gives 0.29, though the three came out in the measured order. From the stack with no layer, which wasn't the check's zero, they were 0.20 V off. The measured values were interpolated or scaled from other doses, and the other elements and quantities are unchecked at this one. No measured shift was compared for B. Measured with Sc alone, in other stacks: −0.05 V for a whole film of its oxide, with fixed charge taken out (Adachi et al., ECS Transactions 11(4), 157, 2007).", "limits": "There is no silicon channel, gate metal or fixed charge, and the layer was put at the interface by hand. The potentials have no explicit long-range electrostatics. PET-MAD's energies favour large dipoles more than r²SCAN's do, so it probably exaggerates differences between layers. The slab's free faces can set its gap. The melt's height is fixed by an assumed volume for each oxide, which the added thickness mostly repeats.", "note": "This is one small glass. Its step scatters from glass to glass by 0.6 to 1.2 V, depending on the layer, so only the mean of many is a prediction. A state's shares are as the DFT code divides it among the atoms, and another division would give other shares.", "zero_of_the_shifts": "The blank only adds HfO₂ to HfO₂, which should shift nothing, yet its vacuum step lies 0.41 ± 0.05 V from that of the stack with no layer, for an unknown cause. So the zero of these shifts is unsure by about that much, and those from the blank were mostly more negative than the measured ones. This layer's mean shift is negative from the blank and positive from the stack with no layer, so the calculation doesn't show which way it moves a threshold.", "threshold_shift_of_all_cells_V": {"mean": -0.246, "standard_error": 0.081, "cells": 127, "mean_from_the_stack_with_no_layer": 0.161}, "r2SCAN": {"vacuum_step_hafnia_less_silica_eV": -1.613, "slab_gap_eV": 4.32, "highest_filled_state_shares": {"O": 0.94, "Si": 0.0, "Hf": 0.03, "B": 0.0, "Sc": 0.02}, "lowest_empty_state_shares": {"O": 0.36, "Si": 0.0, "Hf": 0.16, "B": 0.01, "Sc": 0.47}, "threshold_shift_V": -0.226, "largest_force_left_eV_per_angstrom": 0.115, "dopants": {"B": {"effective_coordination_number": 2.81, "oxygen_bond_angstrom": 1.358, "share_of_its_oxygens_on_Si": 0.29, "share_of_its_oxygens_on_Hf": 0.29}, "Sc": {"effective_coordination_number": 4.76, "oxygen_bond_angstrom": 2.063, "share_of_its_oxygens_on_Si": 0.14, "share_of_its_oxygens_on_Hf": 0.57}}, "Si_O_Si_bridges": 44, "oxygens_on_one_Si": 8, "O_O_bonds": 0}, "structure_from_the_learned_potentials": {"cell_angstrom": [10.5, 10.5, 30.0], "elements": "O O O O O Si Si O O O O O O O Si O O Si O O O Si Si Si Si O O Si O O O Si O Si O O O O O O O Si O O O Si O Si O O Si Si O O Si O Si O O Si Si O O O Si O Si O O Si O Si O O O O Hf Hf O Hf Hf O O O O O O O O Hf O O Hf Hf O Hf O Hf Hf O O O Hf O Hf Hf O Hf O Hf O O O O Hf O Hf Hf O Hf O Hf O Hf O O O O O O O O O O O O O O O Hf Hf Hf O O O O O B O O O B O Sc O O O O Sc O B O O Sc Sc O O O B Sc O B B Sc", "tags": "000100001100000111100001011101001111100100100110101111101101001110011110211212212211111222212122211111211222112122121222111211122212112221212112111111111111111111111111111111", "positions_angstrom": [[8.595, 2.858, 5.35], [7.49, 2.323, 7.661], [4.572, 2.184, 7.945], [4.173, 5.11, 14.095], [8.938, 7.068, 8.602], [7.246, 3.088, 6.252], [4.482, 1.883, 6.356], [7.182, 4.684, 6.534], [8.552, 3.729, 12.513], [2.809, 1.207, 9.481], [0.291, 10.341, 8.015], [3.583, 8.041, 5.898], [9.866, 8.601, 6.309], [5.073, 6.066, 6.463], [10.054, 2.414, 5.953], [0.049, 4.718, 11.437], [2.256, 5.683, 12.375], [3.792, 2.558, 9.359], [3.303, 4.144, 9.74], [5.875, 2.416, 5.672], [7.478, 7.368, 6.5], [3.532, 6.531, 6.502], [8.811, 2.454, 8.583], [4.912, 9.955, 12.155], [6.568, 6.095, 7.037], [8.818, 3.584, 9.715], [1.836, 9.359, 10.453], [3.424, 0.967, 14.153], [2.935, 6.519, 8.023], [6.022, 6.138, 12.526], [10.207, 0.818, 5.615], [3.209, 9.513, 6.486], [6.691, 4.772, 14.746], [0.533, 9.068, 11.402], [0.474, 9.848, 12.787], [2.011, 0.734, 14.867], [8.977, 1.13, 9.474], [2.65, 5.409, 5.689], [6.499, 6.269, 8.658], [5.758, 3.522, 12.679], [4.184, 0.282, 6.111], [2.167, 3.931, 6.23], [1.377, 6.112, 9.876], [8.343, 9.506, 8.127], [10.048, 2.59, 7.563], [7.707, 6.741, 9.645], [3.56, 2.091, 12.944], [9.527, 10.202, 9.025], [8.201, 5.711, 10.773], [0.786, 3.398, 5.526], [5.677, 4.894, 13.506], [2.63, 5.545, 13.938], [9.808, 9.376, 10.37], [4.32, 9.812, 10.627], [0.995, 6.018, 11.436], [2.064, 4.099, 7.864], [3.03, 10.063, 9.612], [5.772, 0.833, 12.307], [1.741, 9.798, 5.891], [9.015, 4.376, 11.089], [8.673, 8.107, 7.333], [3.147, 9.31, 8.088], [0.385, 7.461, 11.777], [3.785, 10.061, 13.35], [6.82, 7.522, 12.234], [3.262, 2.797, 5.825], [2.335, 5.307, 8.935], [7.114, 7.855, 10.657], [4.879, 2.396, 10.529], [4.978, 2.247, 12.121], [8.138, 7.552, 13.174], [0.245, 10.005, 6.425], [3.793, 2.722, 24.583], [4.856, 2.758, 21.003], [7.668, 6.354, 20.312], [1.351, 2.721, 24.644], [8.733, 0.916, 20.477], [2.5, 4.47, 24.218], [9.001, 7.97, 22.629], [0.892, 9.679, 18.826], [10.412, 6.22, 23.119], [9.041, 9.725, 24.579], [4.888, 6.274, 20.952], [8.947, 5.518, 16.503], [6.052, 10.096, 17.194], [4.818, 9.721, 20.983], [10.108, 0.919, 19.009], [9.041, 2.725, 24.582], [6.599, 2.722, 24.636], [2.499, 0.97, 24.217], [6.28, 0.973, 22.818], [10.156, 6.209, 20.942], [7.746, 4.472, 24.21], [3.408, 4.456, 20.564], [1.351, 9.719, 24.642], [10.414, 2.722, 23.113], [9.003, 0.978, 22.626], [0.774, 2.758, 19.3], [3.455, 0.983, 20.561], [7.406, 1.063, 18.824], [7.3, 4.335, 18.762], [3.343, 2.516, 16.853], [2.5, 7.969, 24.219], [5.215, 7.995, 18.912], [0.99, 6.225, 19.24], [5.162, 6.223, 23.109], [6.276, 4.473, 22.819], [7.747, 7.971, 24.211], [7.567, 2.711, 20.682], [6.024, 2.697, 19.248], [3.753, 0.973, 22.632], [7.641, 9.561, 20.374], [6.6, 6.223, 24.635], [3.793, 9.725, 24.589], [8.706, 4.443, 20.448], [3.751, 7.976, 22.632], [3.544, 8.028, 20.438], [7.75, 0.973, 24.209], [1.028, 0.971, 22.828], [10.415, 9.72, 23.112], [2.425, 6.288, 20.759], [7.301, 4.493, 16.602], [2.014, 4.454, 19.078], [5.162, 2.722, 23.11], [4.783, 4.438, 19.096], [10.028, 4.398, 18.973], [10.06, 2.717, 20.966], [1.026, 4.473, 22.832], [1.353, 6.22, 24.65], [3.796, 6.223, 24.586], [10.152, 9.694, 20.949], [6.601, 9.723, 24.637], [6.284, 6.208, 17.213], [2.16, 7.949, 18.905], [8.998, 4.478, 22.627], [3.749, 4.476, 22.629], [9.041, 6.222, 24.59], [0.519, 9.407, 16.839], [1.028, 7.966, 22.83], [8.915, 8.013, 20.579], [5.162, 9.723, 23.113], [5.997, 6.056, 19.222], [0.999, 2.771, 17.153], [6.278, 7.973, 22.82], [8.251, 2.539, 16.416], [5.695, 2.766, 17.01], [0.831, 6.253, 17.216], [9.182, 6.986, 13.872], [9.316, 0.914, 15.171], [10.04, 7.976, 18.905], [2.33, 9.848, 20.399], [9.12, 4.263, 13.648], [9.548, 3.371, 14.65], [0.385, 10.101, 14.742], [4.766, 8.177, 15.382], [2.278, 2.624, 20.712], [5.818, 8.717, 12.63], [8.149, 8.795, 16.787], [0.312, 4.59, 16.285], [9.944, 7.769, 14.688], [2.178, 2.056, 17.329], [2.103, 1.14, 18.409], [2.661, 7.195, 14.434], [9.864, 7.629, 16.71], [5.968, 9.967, 19.249], [4.771, 1.077, 19.094], [4.625, 1.433, 15.23], [1.62, 4.755, 14.836], [9.051, 2.238, 15.348], [6.24, 8.196, 16.767], [9.426, 5.594, 13.809], [3.724, 7.74, 14.876], [4.6, 2.21, 16.374], [7.846, 0.373, 16.928]]}, "structure_after_r2SCAN": {"cell_angstrom": [10.5, 10.5, 30.0], "elements": "O O O O O Si Si O O O O O O O Si O O Si O O O Si Si Si Si O O Si O O O Si O Si O O O O O O O Si O O O Si O Si O O Si Si O O Si O Si O O Si Si O O O Si O Si O O Si O Si O O O O Hf Hf O Hf Hf O O O O O O O O Hf O O Hf Hf O Hf O Hf Hf O O O Hf O Hf Hf O Hf O Hf O O O O Hf O Hf Hf O Hf O Hf O Hf O O O O O O O O O O O O O O O Hf Hf Hf O O O O O B O O O B O Sc O O O O Sc O B O O Sc Sc O O O B Sc O B B Sc", "tags": "000100001100000111100001011101001111100100100110101111101101001110011110211212212211111222212122211111211222112122121222111211122212112221212112111111111111111111111111111111", "positions_angstrom": [[8.595, 2.858, 5.35], [7.49, 2.323, 7.661], [4.572, 2.184, 7.945], [4.119, 5.308, 14.057], [8.938, 7.068, 8.602], [7.246, 3.088, 6.252], [4.482, 1.883, 6.356], [7.182, 4.684, 6.534], [8.459, 3.828, 12.484], [2.754, 1.246, 9.439], [0.291, 10.341, 8.015], [3.583, 8.041, 5.898], [9.866, 8.601, 6.309], [5.073, 6.066, 6.463], [10.054, 2.414, 5.953], [0.004, 4.747, 11.427], [2.27, 5.691, 12.232], [3.762, 2.577, 9.326], [3.291, 4.164, 9.748], [5.875, 2.416, 5.672], [7.478, 7.368, 6.5], [3.532, 6.531, 6.502], [8.811, 2.454, 8.583], [4.871, 10.102, 12.109], [6.568, 6.095, 7.037], [8.792, 3.602, 9.7], [1.844, 9.378, 10.44], [3.277, 1.107, 14.022], [2.935, 6.519, 8.023], [5.883, 6.308, 12.38], [10.207, 0.818, 5.615], [3.209, 9.513, 6.486], [6.646, 4.959, 14.569], [0.534, 9.084, 11.37], [0.436, 9.907, 12.722], [1.862, 0.887, 14.728], [8.988, 1.135, 9.478], [2.65, 5.409, 5.689], [6.499, 6.269, 8.658], [5.613, 3.697, 12.57], [4.184, 0.282, 6.111], [2.167, 3.931, 6.23], [1.284, 6.097, 9.789], [8.343, 9.506, 8.127], [10.048, 2.59, 7.563], [7.694, 6.783, 9.626], [3.433, 2.2, 12.79], [9.527, 10.202, 9.025], [8.172, 5.765, 10.761], [0.786, 3.398, 5.526], [5.581, 5.075, 13.382], [2.592, 5.742, 13.81], [9.8, 9.359, 10.35], [4.318, 9.928, 10.58], [0.961, 6.036, 11.363], [2.064, 4.099, 7.864], [3.01, 10.107, 9.58], [5.706, 0.984, 12.337], [1.741, 9.798, 5.891], [8.973, 4.42, 11.057], [8.673, 8.107, 7.333], [3.147, 9.31, 8.088], [0.391, 7.481, 11.75], [3.69, 10.18, 13.264], [6.749, 7.657, 12.136], [3.262, 2.797, 5.825], [2.335, 5.307, 8.935], [7.094, 7.948, 10.57], [4.879, 2.412, 10.46], [4.895, 2.373, 12.057], [8.054, 7.632, 13.076], [0.245, 10.005, 6.425], [3.389, 2.961, 24.386], [4.485, 2.996, 20.802], [7.314, 6.601, 20.113], [0.947, 2.96, 24.447], [8.387, 1.157, 20.274], [2.097, 4.709, 24.021], [8.597, 8.209, 22.433], [0.564, 9.913, 18.682], [10.008, 6.459, 22.923], [8.638, 9.964, 24.383], [4.53, 6.508, 20.75], [8.739, 5.764, 16.368], [5.768, 10.315, 17.007], [4.457, 9.96, 20.782], [9.779, 1.159, 18.812], [8.637, 2.964, 24.385], [6.196, 2.962, 24.44], [2.096, 1.209, 24.02], [5.876, 1.212, 22.622], [9.785, 6.445, 20.761], [7.343, 4.711, 24.014], [3.069, 4.691, 20.36], [0.947, 9.958, 24.446], [10.01, 2.961, 22.917], [8.599, 1.218, 22.429], [0.435, 2.996, 19.109], [3.105, 1.221, 20.35], [7.078, 1.294, 18.64], [6.983, 4.57, 18.604], [3.104, 2.69, 16.706], [2.096, 8.208, 24.023], [4.897, 8.22, 18.706], [0.659, 6.466, 19.088], [4.758, 6.462, 22.913], [5.872, 4.712, 22.623], [7.343, 8.21, 24.015], [7.209, 2.945, 20.505], [5.689, 2.933, 19.059], [3.349, 1.212, 22.435], [7.292, 9.786, 20.167], [6.196, 6.462, 24.438], [3.389, 9.964, 24.392], [8.36, 4.68, 20.256], [3.348, 8.215, 22.436], [3.213, 8.26, 20.247], [7.346, 1.212, 24.012], [0.625, 1.21, 22.631], [10.012, 9.959, 22.916], [2.074, 6.521, 20.589], [7.114, 4.73, 16.466], [1.681, 4.695, 18.892], [4.759, 2.961, 22.914], [4.45, 4.676, 18.892], [9.7, 4.634, 18.796], [9.7, 2.95, 20.765], [0.623, 4.712, 22.635], [0.949, 6.459, 24.453], [3.392, 6.462, 24.389], [9.787, 9.932, 20.755], [6.197, 9.962, 24.441], [6.047, 6.43, 17.024], [1.836, 8.191, 18.75], [8.594, 4.717, 22.43], [3.345, 4.715, 22.433], [8.638, 6.461, 24.394], [0.276, 9.622, 16.693], [0.624, 8.206, 22.634], [8.55, 8.248, 20.385], [4.758, 9.962, 22.917], [5.657, 6.29, 19.016], [0.753, 3.003, 16.962], [5.874, 8.212, 22.624], [8.035, 2.75, 16.281], [5.449, 2.999, 16.852], [0.589, 6.506, 17.073], [9.109, 7.104, 13.767], [9.15, 1.108, 15.079], [9.716, 8.202, 18.729], [1.975, 10.088, 20.242], [9.033, 4.399, 13.59], [9.471, 3.541, 14.607], [0.221, 10.274, 14.646], [4.676, 8.391, 15.092], [1.915, 2.857, 20.523], [5.809, 8.888, 12.557], [7.895, 9.05, 16.596], [0.155, 4.859, 16.095], [9.846, 7.92, 14.567], [1.919, 2.272, 17.165], [1.803, 1.365, 18.252], [2.594, 7.438, 14.096], [9.598, 7.847, 16.568], [5.63, 10.199, 19.048], [4.447, 1.313, 18.899], [4.439, 1.622, 15.101], [1.562, 5.042, 14.754], [8.902, 2.425, 15.275], [6.005, 8.418, 16.588], [9.383, 5.72, 13.743], [3.629, 8.044, 14.532], [4.363, 2.416, 16.229], [7.551, 0.62, 16.746]]}, "run_times": ["melt and quench of 2 cells with the learned potential PET-MAD, 64 runs (174 atoms): 3,039 to 5,379 s each on 4 vCPUs (AMD EPYC).", "r²SCAN relaxation, 127 runs (174 atoms): 98 to 826 s each on 16 vCPUs (AMD EPYC, Intel Xeon).", "HSE06 single point, 4 runs (174 atoms): 584 to 919 s each on 16 vCPUs (AMD EPYC, Intel Xeon)."]}